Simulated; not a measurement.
{"formula": "La2FeIr3P4", "space_group": "P-4m2", "property": "magnetic moments under pressure", "method": {"name": "r²SCAN, from cells of slightly less and more volume with the shape and atoms relaxed, at 0 K", "program": "dft", "known_error": "In our tests of r²SCAN on three strongly magnetic metals, the net moment's fall with pressure was within 12% of the measured one in two of them, but three times too small in YFe₂, and in 29 crystals whose d ln m/d ln V was 1 or more, another meta-GGA found no magnetic order in half, and typically differed by a factor of two in the rest."}, "notes": ["The values leave out spin–orbit coupling.", "The remaining notes are on the crystal's structure and ground state.", "r²SCAN puts the magnetic metals Cr, Fe and Co too low in energy beside many of their compounds, so one that has been made can seem unstable, most of all where that element is among its competing phases.", "r²SCAN can give a metal moments that are too large, or that the real one lacks, and can choose the wrong order."], "caution": "Some of these results are doubtful; see the notes after them.", "values": {"log_moment_slope_with_log_volume": 1.24, "hydrostatic_bulk_modulus_GPa": 158}, "structure": {"cell": {"a": 4.235, "c": 9.499}, "sites": [["La", "2g", 0, 0.5, 0.2582], ["Fe", "1a", 0, 0, 0], ["Ir", "1b", 0.5, 0.5, 0], ["Ir", "2g", 0, 0.5, 0.6103], ["P", "1c", 0.5, 0.5, 0.5], ["P", "1d", 0, 0, 0.5], ["P", "2g", 0, 0.5, 0.8715]], "relaxed_in": "r²SCAN", "starting_structure": "a calculated one from the Alexandria database"}, "ground_state": {"method": "r²SCAN", "program": "dft", "energy_above_hull_meV_per_atom": 31, "magnetic_order": "antiferromagnetic"}, "notes_on_the_results": {"notes": ["With 2% less and more volume (steps of 0.02 in ln V), and the shape and atoms relaxed, in the same magnetic order, the pressure changes by +3.30 and −3.00 GPa, which is a bulk modulus of 158 GPa. Each 1% of volume changes a by 0.31% and c by 0.38%.", "The integral of the spin density's size, which is 0.33 μB per atom, changes by −2.65% when squeezed and by +2.32% when stretched, so d ln m/d ln V is 1.24.", "Its elastic constants didn't settle whether the structure is mechanically stable, and these results are for it with its symmetry kept."]}, "run_times": {"this_property": ["r²SCAN relaxation in a fixed cell, 5 runs (20 atoms, 288 k-points, spin-polarised): from 97 s (5 steps) to 3.0 min (4 steps) on 16 vCPUs, summing to 11 min."]}}